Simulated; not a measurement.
{"formula": "AgCuGeF6", "space_group": "P-31c", "property": "orbital make-up of the electronic states", "method": {"name": "r²SCAN, with Löwdin's projections of the states", "program": "our DFT code", "known_error": "In our tests on 61 crystals, our DFT code and VASP agreed within 0.05 eV on a centre and 1 point on a share nine times in ten, but another choice of orbitals often changes a share by 10 to 60% of itself, and typically moves a centre by 0.1 eV, or by 0.3 for an early metal's d and 0.7 for a metal's p."}, "notes": ["Our DFT code projects the states on free atoms' orbitals, made orthogonal by Löwdin's method, and our own script averages over energy, so counts and shares are approximate.", "A shell's centre is the mean energy of the middle 80% of its filled states, over all its element's atoms, and its marks are the means around their 10% and 90% points. Its count includes its share of the bonds, so a formally empty shell has one too.", "What a shell has below the lowest energy that is counted, as in the 2s bands of N, O and F, is left out, so its count can be short.", "Energies are from the Fermi level, and states are counted down to −12 eV, or −17 for Ge 4s. A shell may have gaps between its marks, so its centre is a mean and needn't be a level. Weight in a distant band can pull a mark far out, and the centre too.", "Densities of states are of both spins, and are converged to about 5%, except beside narrow peaks and in dips. Those at the Fermi level are averaged over about 0.1 eV, so beside a steep edge they take in its tail.", "The rest of the states lies in shells that aren't named, such as most elements' outer s, or in no orbital, as between the atoms. Most metals' empty p shells aren't projected on, so their neighbours' counts and shares take in part of that weight.", "The remaining notes are on the crystal's structure and ground state.", "r²SCAN puts Cu's and Ag's filled d levels too high, so such a compound's gap is typically 1 to 2 eV too narrow, and can close."], "caution": "Some of these results are doubtful; see the notes after them.", "structure": {"cell": {"a": 5.477, "c": 9.593}, "sites": [["Ag", "2b", 0, 0, 0], ["Cu", "2c", "1/3", "2/3", 0.25], ["Ge", "2d", "2/3", "1/3", 0.25], ["F", "12i", 0.0566, 0.3994, 0.6431]], "relaxed_in": "r²SCAN", "starting_structure": "a calculated one from the Alexandria database"}, "values": {"filled_shells": {"Ag 4d": {"electrons_per_atom": 10.0, "centre_eV": -3.12, "lower_mark_eV": -4.1, "upper_mark_eV": -2.7}, "Cu 3d": {"electrons_per_atom": 9.9, "centre_eV": -0.33, "lower_mark_eV": -0.7, "upper_mark_eV": 0.0}, "Ge 4s": {"electrons_per_atom": 0.5, "centre_eV": -11.63, "lower_mark_eV": -11.7, "upper_mark_eV": -10.6}, "Ge 4p": {"electrons_per_atom": 0.7, "centre_eV": -8.94, "lower_mark_eV": -9.1, "upper_mark_eV": -7.4}, "F 2p": {"electrons_per_atom": 5.6, "centre_eV": -6.97, "lower_mark_eV": -9.2, "upper_mark_eV": -5.8}}, "states_at_the_fermi_level_per_eV_per_atom": 0.098, "mean_states_per_eV_per_atom_in_ranges_from_the_fermi_level": {"−1.5 to 0 eV": 0.74, "−0.3 to 0 eV": 1.48, "0 to 0.3 eV": 0.015, "0 to 1.5 eV": 0.04}, "shares_at_the_fermi_level_percent": {"Cu 3d": 93, "F 2p": 5, "the rest": 1}, "states_at_the_fermi_level_per_eV_per_atom_of_its_element": {"Ag 4d": 0.001, "Cu 3d": 0.82, "Ge 4s": 0.0, "Ge 4p": 0.002, "F 2p": 0.007}}, "ground_state": {"method": "r²SCAN", "program": "our DFT code", "energy_above_hull_meV_per_atom": 99, "magnetic_order": "none"}, "notes_on_the_results": {"notes": ["Averaged over about 0.1 eV, the curve that gives the ranges' means has 2.034 at its own Fermi level, so the figures at the Fermi level depend much on how the states are smeared and sampled.", "Within 1.5 eV of the Fermi level the density of states, per eV and atom and averaged over about 0.1 eV, is highest (3.25) at −0.50 eV. It stays above half of that from −0.58 to −0.38 eV. Unaveraged, it is under 0.002, as in a gap or a very light band, from about −2.60 to −0.60 eV."]}, "run_times": {"this_property": ["Our DFT code, r²SCAN single point with density of states (18 atoms, 256 k-points, 1,372-point k-mesh for the density of states): 23 s on 16 vCPUs (AMD EPYC)."]}}